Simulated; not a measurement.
{"formula": "Fe7Ni3", "space_group": "C2/m", "property": "relaxed structure and formation energy", "method": {"name": "r²SCAN", "program": "dft", "known_error": "On magnetic metals in our tests, it missed measured formation enthalpies by 0.08 eV per atom and volumes by 2% on average. Its competing phases and elements may have used one too. Put on one zero, their energies agreed within 0.13 meV per atom in nine of ten, but about one magnetic run in fifty ended in another state."}, "notes": ["The hull is built from a list of measured and predicted phases of these elements, in the same method. Most of those were relaxed by a learned potential and then loosely by DFT, which in a few left the potential's cell as it was.", "In our tests the cohesive energies of 22 transition metals missed by 0.4 eV per atom on average, and a compound carries its elements' errors in proportion.", "The states at the Fermi level are averaged over about 0.1 eV.", "A label such as Fe1 counts that element's sites, in the structure's order.", "The formation energy is relative to ferromagnetic bcc Fe and ferromagnetic fcc Ni.", "Our list of phases has no other structure of this formula, so none was compared.", "r²SCAN puts the magnetic metals Cr, Fe and Co too low in energy beside many of their compounds, so one that has been made can seem unstable, most of all where that element is among its competing phases. In our tests, the formation energies of CoSb, Co₂P, Zr₂Co, HfCo₂, FeGe, FeSi and Cr₃Si lay about 0.1 to 0.2 eV per atom above measured ones, but those of Pt's alloys with Cr or Fe (CrPt₃, FePt, FePt₃ and Fe₃Pt) lay about as far below.", "r²SCAN can give a metal moments that are too large, or that the real one lacks, and can choose the wrong order."], "caution": "Some of these results are doubtful; see the notes after them.", "structure": {"cell": {"a": 14.344, "b": 2.9, "c": 5.651, "beta": 101.34}, "sites": [["Fe", "2a", 0, 0, 0], ["Fe", "4i", 0.2005, 0, 0.6023], ["Fe", "4i", 0.3982, 0, 0.1984], ["Fe", "4i", 0.4002, 0, 0.7007], ["Ni", "2c", 0, 0, 0.5], ["Ni", "4i", 0.1978, 0, 0.103]], "relaxed_in": "r²SCAN", "before_relaxation": {"source": "a calculated one from the Alexandria database", "space_group": "C2/m", "cell": {"a": 13.134, "b": 3.499, "c": 5.135, "beta": 101.18}, "sites": [["Fe", "2a", 0, 0, 0], ["Fe", "4i", 0.2014, 0, 0.6018], ["Fe", "4i", 0.3963, 0, 0.1994], ["Fe", "4i", 0.4026, 0, 0.7013], ["Ni", "2c", 0, 0, 0.5], ["Ni", "4i", 0.2004, 0, 0.0978]]}}, "values": {"formation_energy_eV_per_atom": -0.035, "energy_above_hull_meV_per_atom": 39, "cohesive_energy_eV_per_atom": 4.7, "band_gap_eV": 0.0, "states_at_fermi_level_per_eV_per_atom": 0.68, "unenhanced_sommerfeld_coefficient_mJ_per_K2_per_mol_of_atoms": 1.6, "density_g_per_cm3": 8.17, "volume_Å3_per_atom": 11.52, "magnetic_order": "ferromagnetic", "kind_of_order_is_decided_in_this_method": true, "net_moment_μB_per_formula_unit": 22.08, "dimensions_of_bonding": 3, "is_polar": false, "nearest_neighbours_Å": {"Fe–Ni": 2.43, "Fe–Fe": 2.45}, "neighbours": {"Fe1": "10 Fe (4 at 2.46, 4 at 2.48 and 2 at 2.90 Å) and 4 Ni (2 at 2.78 and 2 at 2.83 Å)", "Fe2": "9 Fe (6 at 2.45 to 2.48 and 3 at 2.81 to 2.90 Å) and 5 Ni (2 at 2.46 and 3 at 2.81 to 2.84 Å)", "Fe3": "5 Ni (2 at 2.44, 2 at 2.48 and 1 at 2.82 Å) and 9 Fe (4 at 2.45 to 2.48 and 5 at 2.82 to 2.90 Å)", "Fe4": "4 Ni (2 at 2.43 and 2 at 2.47 Å) and 10 Fe (4 at 2.46 to 2.48 and 6 at 2.81 to 2.90 Å)", "Ni1": "12 Fe (8 at 2.47 to 2.48 and 4 at 2.82 to 2.83 Å) and 2 Ni at 2.90 Å", "Ni2": "10 Fe (6 at 2.43 to 2.46 and 4 at 2.78 to 2.84 Å) and 4 Ni (2 at 2.53 and 2 at 2.90 Å)"}, "lowest_mixture_of_other_formulas": [{"formula": "Fe8Ni", "space_group": "I4/mmm", "share_of_atoms": 0.514, "formation_energy_eV_per_atom": -0.044, "structure_is_from": "Alexandria"}, {"formula": "FeNi", "space_group": "P4/mmm", "share_of_atoms": 0.486, "formation_energy_eV_per_atom": -0.105, "structure_is_from": "the Materials Project"}], "energy_above_that_mixture_meV_per_atom": 39}, "measured": ["Measured on Fe0.7Ni0.3 (alloy, fcc, Fm-3m): saturation moment per atom 1.16 μB (powder, 5 K, 5 μm single-crystal particles, magnetization curve extrapolation)."], "notes_on_the_results": {"notes": ["DFT reaches this structure both by itself and after a learned potential has taken the relaxation's first steps. No distortion of lower symmetry was looked for, except any that an order of spins or orbitals brings, so the crystal may be unstable against one.", "The crystal's relaxation moved far from the starting structure."]}, "run_times": {"relaxation_and_ground_state": ["The learned potential PET-OMat, first guess at the structure, which DFT may not use (10 atoms): 11 s on 4 vCPUs (AMD EPYC).", "r²SCAN single point, 3 runs (10 atoms): from 13 s (392 k-points, light settings) to 20 s (100 k-points, spin-polarised) on 4 vCPUs (AMD EPYC), summing to 53 s.", "r²SCAN single point, 48 runs (spin-polarised): from 11 s (10 atoms, 392 k-points, light settings) to 40 s (20 atoms, 240 k-points, light settings) on 16 vCPUs (AMD EPYC), summing to 17 min.", "r²SCAN relaxation, 7 runs (spin-polarised): from 12 s (10 atoms, 135 k-points, 4 steps) to 48 s (20 atoms, 160 k-points, 10 steps) on 16 vCPUs (AMD EPYC), summing to 3.8 min.", "r²SCAN single point (10 atoms, 392 k-points, spin-polarised, light settings): 40 s on 16 vCPUs (AMD EPYC).", "r²SCAN single point with band energies, 2 runs (10 atoms, 864 k-points, bands at 257 k-points, spin-polarised): 36 to 48 s each on 16 vCPUs (AMD EPYC).", "Together these used 6.1 vCPU-hours."]}}